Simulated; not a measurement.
{"formula": "(HBr)(HI)", "space_group": "Cm", "property": "refractive index and optical absorption", "method": {"name": "r²SCAN+rVV10 by independent particles, moved to HSE06's gap, without excitons, local fields, phonons or spin–orbit coupling", "program": "dft", "known_error": "In our tests on three crystals of molecules or rare-gas atoms the refractive index was 6 to 9% too high, partly because their relaxed cells are denser than the measured ones."}, "notes": ["If p, d or f levels of I form a band edge, spin–orbit coupling mixes them, which can shrink the spread between polarisations.", "The onsets rest on HSE06's gap, which is too narrow in such crystals, and leave out excitons, which lower a real edge and so take back much of that error, or reverse it. In our two tests, that gap lay 0.3 and 0.4 eV above the measured edge of absorption.", "The remaining notes are on the crystal's structure and ground state.", "In a crystal of molecules, the gap in r²SCAN+rVV10 was typically 35 to 45% narrower than by G₀W₀ in our tests.", "With spin–orbit coupling a gap in r²SCAN+rVV10 is usually too narrow, so it needn't be nearer the real one than the gap without."], "caution": "Some of these results are doubtful; see the notes after them.", "structure": {"cell": {"a": 5.562, "b": 6.446, "c": 5.575, "beta": 89.57}, "sites": [["H", "2a", 0, 0, 0], ["H", "2a", 0.1268, 0, 0.4859], ["I", "2a", 0.3371, 0, 0.6899], ["Br", "2a", 0.8079, 0, 0.1787]], "relaxed_in": "r²SCAN+rVV10", "starting_structure": "a calculated one from the Alexandria database"}, "values": {"refractive_index_at_long_wavelengths": 1.8, "electronic_permittivity": 3.23, "refractive_index_at_589_nm": 1.84, "refractive_index_at_589_nm_by_polarisation": {"along b": 1.67, "at 16° from c": 1.91, "at 17° from a": 1.93}, "birefringence_at_long_wavelengths": 0.235, "birefringence_at_589_nm": 0.26, "abbe_number": 28, "onset_of_direct_absorption_at_1_per_μm_eV": 5.4, "onset_above_band_gap_eV": 0.7, "onset_of_direct_absorption_at_10_per_μm_eV": 5.78, "direct_absorption_at_589_nm_per_μm": 0, "efficiency_of_an_ideal_solar_cell_0.5_μm_thick_by_direct_absorption_percent": 0.0}, "ground_state": {"method": "r²SCAN+rVV10", "program": "dft", "energy_above_hull_meV_per_atom": 11, "magnetic_order": "none"}, "notes_on_the_results": {"notes": ["Every transition is moved up by 0.66 eV, which makes the least direct gap 5.16 eV, as in HSE06. The band gap in HSE06 is 4.70 eV, and without phonons nothing is absorbed between the two.", "The transition across r²SCAN+rVV10's least direct gap, at Γ, is allowed: its Kane energy 2|p|²/m is 1.13 eV, as a mean over polarisations.", "Some polarisation reaches 1 per μm at 5.20 eV, and at 5.60 eV all of them do, a spread of 0.40 eV. The first polarisation lies along b and the last at 41° from c, 90° apart.", "Up to 12 eV, the mean ε₂, smoothed by 0.1 eV, has peaks of 7.7 at 6.6 eV and 4.8 at 10.0 eV.", "Spin–orbit coupling, which is left out, narrows the least direct gap by 0.19 eV, and may move the onsets by as much."]}, "run_times": {"this_property": ["HSE06 single point with band energies (4 atoms, 63 k-points, bands at 5 k-points): 10 s on 16 vCPUs (Intel Xeon).", "r²SCAN+rVV10 single point with independent-particle optics (4 atoms, 150 k-points, 75-point k-mesh for the optics, 32 bands, k·p interpolation between the k-points): 30 s on 4 vCPUs (Intel Xeon).", "r²SCAN+rVV10 single point with independent-particle optics (4 atoms, 150 k-points, 1 k-point for the optics, 12 empty bands): 20 s on 4 vCPUs (Intel Xeon).", "Together these used 6.0 vCPU-minutes."]}}